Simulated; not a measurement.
{"formula": "FeV3S6", "space_group": "P6_322", "property": "electric field gradients and quadrupole couplings", "method": {"name": "r²SCAN", "program": "dft", "known_error": "In our tests on 74 crystals, none a known magnet or with a U, 83 quadrupole couplings lay typically 10% from the measured ones, but small ones can be far off, and in four salts with nearly degenerate d orbitals Fe's Mössbauer splittings were mostly 1.6 to 3 times too large."}, "notes": ["The gradients are for atoms at rest. Vzz is the tensor's principal value of largest size. A coupling is the size of eQVzz/h, for the isotope's tabulated quadrupole moment Q (Stone, IAEA, INDC(NDS)-0833, 2021). A site's number counts its element's sites in the structure's order.", "The remaining notes are on the crystal's structure and ground state.", "Without a U, r²SCAN can turn an insulating sulfide or selenide with moments into a metal, as r²SCAN did GaV₄S₈ in our tests, though most such metals had no gap in HSE06 either.", "r²SCAN can give a metal moments that are too large, or that the real one lacks, and can choose the wrong order."], "caution": "Some of these results are doubtful; see the notes after them.", "values": {"sites": {"Fe": {"Vzz_1e21_V_per_m2": 12.8, "asymmetry": 0.28}, "V1": {"Vzz_1e21_V_per_m2": -2.68, "asymmetry": 0.39, "Vzz_axis": "along c", "isotope": "51V", "quadrupole_coupling_size_MHz": 3.37, "highest_NQR_line_MHz": 0.712}, "V2": {"Vzz_1e21_V_per_m2": -3.66, "asymmetry": 0.3, "Vzz_axis": "along c", "isotope": "51V", "quadrupole_coupling_size_MHz": 4.6, "highest_NQR_line_MHz": 0.976}, "S": {"Vzz_1e21_V_per_m2": 3.39, "asymmetry": 0.81, "isotope": "33S", "quadrupole_coupling_size_MHz": 5.68, "highest_NQR_line_MHz": 3.13}}}, "structure": {"cell": {"a": 5.571, "c": 12.077}, "sites": [["Fe", "2c", "1/3", "2/3", 0.25], ["V", "2a", 0, 0, 0], ["V", "4f", "1/3", "2/3", 0.5033], ["S", "12i", 0.0023, 0.3352, 0.3789]], "relaxed_in": "r²SCAN", "starting_structure": "a guess, made by putting other elements into another crystal's structure, and relaxing or resizing it with learned potentials"}, "ground_state": {"method": "r²SCAN", "program": "dft", "energy_above_hull_meV_per_atom": 59, "magnetic_order": "antiferromagnetic"}, "notes_on_the_results": {"notes": ["By Löwdin's projections, V1's d orbitals hold 3.89 electrons, and dxy + dx²−y² − (dxz + dyz)/2 − dz² is +0.03, with z along the axis of Vzz; V2's d orbitals hold 3.90 electrons, and dxy + dx²−y² − (dxz + dyz)/2 − dz² is −0.07, with z along the axis of Vzz. These counts move charge from anions to cations, so they compare only between sites with like neighbours, and to about 0.03 electron. A positive imbalance makes Vzz more positive, but uneven p orbitals, which aren't counted, often outweigh it.", "At Fe and S, a coarser mesh of k-points may change the gradient by up to a quarter, or by 0.04 × 10²¹ V/m² where it is small.", "The gradients are those of the magnetic state, whose order, uneven filling of the orbitals or slight distortion can give a site a gradient or an asymmetry that the structure's symmetry forbids. Where it makes a site's atoms differ, the largest is given. Vzz runs from −2.66 to +3.39 at S. An NQR line leaves out the hyperfine field of that order, which would split it.", "Where the asymmetry is near 1, Vzz's sign and axis say little.", "The remaining notes are on the crystal's structure and ground state.", "Another structure of this formula, one from the Materials Project in space group R-3, lies 10 meV per atom below the crystal.", "A non-collinear magnetic order, of which none was calculated, is likely to be lower.", "In its magnetic order, a distortion strains the crystal by up to 0.3% and shifts atoms by up to 0.03 Å, which is averaged out in the structure that is given."]}, "run_times": {"this_property": ["r²SCAN single point with electric field gradients, 2 runs (40 atoms, spin-polarised): 4.0 min (90 k-points) and 6.7 min (168 k-points) on 16 vCPUs (AMD EPYC).", "r²SCAN single point (40 atoms, 144 k-points, spin-polarised): 6.7 min on 16 vCPUs (AMD EPYC).", "Together these used 4.6 vCPU-hours."]}}